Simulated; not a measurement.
{"formula": "Ag2ZnGeS4", "space_group": "Pmn2_1", "property": "vacancy", "of": {"defect": "Ag vacancy", "charge": 0}, "method": {"name": "r²SCAN supercell, relaxed in a fixed cell", "program": "dft", "known_error": "In 25 pure metals the vacancy's energy was 0.3 eV from the measured one on average and up to 1.1 eV off, and five vacancies other than O's in compounds with a gap were 0.2 to 1.1 eV too low; no alloy or metallic compound was checked, and of magnetic compounds only two oxides, whose O vacancies were 0.3 and 0.9 eV too high."}, "notes": ["It is in a supercell of 64 atoms that repeats every 12.2 Å.", "In the compound the chemical potential of Ag is at most its element's, and wherever it is lower, the vacancy costs less by as much.", "This functional tends to spread holes that may really be localised, with a distortion and a deep level, and no starting structure was made to localise a single one.", "Only the neutral defect was calculated, though in a crystal with a gap a charged one may cost less.", "The remaining notes are on the crystal's structure and ground state.", "r²SCAN puts Cu's and Ag's filled d levels too high, so such a compound's gap is typically 0.6 to 1.1 eV too narrow, and can close."], "caution": "Some of these results are doubtful; see the notes after them.", "structure": {"cell": {"a": 7.454, "b": 7.086, "c": 6.503}, "sites": [["Ag", "4b", 0.242, 0.1668, 0], ["Zn", "2a", 0, 0.3572, 0.4791], ["Ge", "2a", 0, 0.6607, 0.9846], ["S", "2a", 0, 0.3774, 0.8408], ["S", "2a", 0, 0.6516, 0.3269], ["S", "4b", 0.2446, 0.823, 0.8866]], "relaxed_in": "r²SCAN", "starting_structure": "a calculated one from the Alexandria database"}, "values": {"formation_energy_with_its_atom_put_in_its_element_eV": 0.83, "the_same_with_no_atom_moved_eV": 1.05, "element_as": "fcc Ag (space group Fm-3m)", "change_of_net_moment_muB": null}, "ground_state": {"method": "r²SCAN", "program": "dft", "energy_above_hull_meV_per_atom": 13, "magnetic_order": "none"}, "notes_on_the_results": {"notes": ["Relaxing moves the nearest atoms: 4 S by 0.14 Å inwards on average.", "It has no moment in this cell, where both spins share an odd number of electrons equally, though a lone vacancy would have at least one unpaired. The crystal's gap in r²SCAN is 1.20 eV, and the vacancy leaves 1.0 holes in the valence band or near it. Electrons or holes crowd the band of so small a cell, and an estimate of that, 0.13 eV, has been taken off the energy. Even so, the vacancy's energy can lie 0.5 eV from a lone one's.", "A learned potential (PET-OMat) gave DFT its first guess, and found no other low minimum by pushing the atoms around this vacancy.", "The remaining notes are on the crystal's structure and ground state.", "The crystal lies 13 meV per atom above another structure of this formula, one from the Materials Project in space group I-4."]}, "run_times": {"this_property": ["The learned potential PET-OMat, relaxations of a supercell with a vacancy (63 atoms, 1 defect position): 36 s on 16 vCPUs (AMD EPYC).", "r²SCAN relaxation in a fixed cell, 2 runs (4 k-points): 24 s (63 atoms, 4 steps) and 51 s (64 atoms, 5 steps) on 16 vCPUs (Intel Xeon).", "r²SCAN single point, 4 runs (63 atoms): from 28 s (4 k-points) to 58 s (16 k-points) on 16 vCPUs (Intel Xeon), summing to 2.8 min.", "r²SCAN single point, 2 runs (16 atoms): 16 s (16 k-points) and 38 s (64 k-points) on 4 vCPUs (Intel Xeon).", "Together these used 79 vCPU-minutes.", "Its runs, timed or not, include those on the perfect crystal, but not any shared ones behind its element's energy."]}}